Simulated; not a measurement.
{"formula": "Ca2Sc2CBi2", "space_group": "I4/mmm", "property": "relaxed structure and formation energy", "method": {"name": "r²SCAN", "program": "our DFT code", "known_error": "On compounds other than oxides and halides in our tests, it missed measured formation enthalpies by 0.06 eV per atom and volumes by 1.6% on average. Its competing phases and elements may have used one too. Put on one zero, their energies agreed within 0.13 meV per atom in nine of ten, but about one magnetic run in fifty ended in another state."}, "notes": ["A learned potential took the relaxation's first steps, and DFT finished it. No distortion of lower symmetry was looked for, except any that an order of spins or orbitals brings, so the crystal may be unstable against one.", "The hull is built from a list of measured and predicted phases of these elements, in the same method. Most of those were relaxed by a learned potential and then loosely by DFT, which in a few left the potential's cell as it was.", "In our tests the cohesive energies of 22 transition metals missed by 0.4 eV per atom on average, and a compound carries its elements' errors in proportion.", "Without spin–orbit coupling, which lowers free atoms of Tl, Pb, Bi and Po, the cohesive energy is too high.", "The states at the Fermi level are averaged over about 0.1 eV.", "Our list of phases has no other structure of this formula, so none was compared."], "structure": {"cell": {"a": 4.595, "c": 16.149}, "sites": [["Ca", "4e", 0, 0, 0.1596], ["Sc", "4c", 0, 0.5, 0], ["C", "2a", 0, 0, 0], ["Bi", "4e", 0, 0, 0.3653]], "relaxed_in": "r²SCAN", "before_relaxation": {"source": "a calculated one from the Alexandria database", "space_group": "I4/mmm", "cell": {"a": 4.616, "c": 16.223}, "sites": [["Ca", "4e", 0, 0, 0.159], ["Sc", "4c", 0, 0.5, 0], ["C", "2a", 0, 0, 0], ["Bi", "4e", 0, 0, 0.365]]}}, "values": {"formation_energy_eV_per_atom": -0.977, "energy_above_hull_meV_per_atom": 0, "cohesive_energy_eV_per_atom": 4.46, "band_gap_eV": 0.0, "states_at_fermi_level_per_eV_per_atom": 0.03, "unenhanced_sommerfeld_coefficient_mJ_per_K2_per_mol_of_atoms": 0.07, "density_g_per_cm3": 5.84, "volume_Å3_per_atom": 24.36, "magnetic_order": "none", "formation_energy_with_spin_orbit_eV_per_atom": -0.957, "band_gap_with_spin_orbit_eV": 0.0, "states_at_fermi_level_with_spin_orbit_per_eV_per_atom": 0.04, "dimensions_of_bonding": 3, "is_polar": false, "nearest_neighbours_Å": {"Sc–C": 2.3, "Ca–C": 2.58, "Sc–Bi": 3.16}, "neighbours": {"Ca": "1 C at 2.58 Å, 5 Bi (4 at 3.27 and 1 at 3.32 Å) and 4 Sc at 3.45 Å", "Sc": "2 C at 2.30 Å (180° apart), 4 Bi at 3.16 Å, 4 Sc at 3.25 Å and 4 Ca at 3.45 Å", "C": "4 Sc at 2.30 Å and 2 Ca at 2.58 Å [CSc₄Ca₂ octahedron]", "Bi": "4 Sc at 3.16 Å and 5 Ca (4 at 3.27 and 1 at 3.32 Å)"}, "lowest_mixture_of_other_formulas": [{"formula": "Ca3Bi2", "space_group": "Pnma", "share_of_atoms": 0.476, "formation_energy_eV_per_atom": -1.056, "structure_is_from": "our own calculations"}, {"formula": "Sc2CBi", "space_group": "P6_3/mmc", "share_of_atoms": 0.229, "formation_energy_eV_per_atom": -0.779, "structure_is_from": "OQMD"}, {"formula": "Sc10C3Bi4", "space_group": "I4/mmm", "share_of_atoms": 0.162, "formation_energy_eV_per_atom": -0.791, "structure_is_from": "Alexandria"}, {"formula": "Sc4C3", "space_group": "I-43d", "share_of_atoms": 0.133, "formation_energy_eV_per_atom": -0.641, "structure_is_from": "the Materials Project"}], "energy_above_that_mixture_meV_per_atom": -82}, "notes_on_the_results": {"notes": ["The values with spin–orbit coupling rest on a further run, with no atom moved. All the others leave it out. In our tests on six compounds, our DFT code and VASP differed by 0.01 eV per atom on average in the coupling's effect on the formation energy. The coupling's change in the states at the Fermi level is only rough, above all near a band's edge, since its tetrahedra aren't corrected for the bands' curvature. The states vary steeply with energy near the Fermi level, so their average can be far from the density at that level itself.", "The formation energy is relative to fcc Ca, hcp Sc (ferromagnetic in r²SCAN, unlike the real metal; the moments lower it by about 40 meV per atom), graphite and rhombohedral Bi.", "The relaxed crystal is itself among the listed phases, one from Alexandria.", "No moments survive from a start with parallel spins.", "It has no gap, as the valence and conduction bands overlap, by at least 0.43 eV.", "With spin–orbit coupling it has no gap, as the valence and conduction bands overlap by at least 0.20 eV. Without it there is none, as they overlap by at least 0.43 eV. The two overlaps come from different k-points, so a change in them needn't all be the coupling's."]}, "run_times": {"relaxation_and_ground_state": ["The learned potential PET-MAD, first guess at the structure, which DFT may not use (7 atoms): 11 s on 4 vCPUs (Intel Xeon).", "Our DFT code, r²SCAN single point, 4 runs (7 atoms): from 5 s (75 k-points, spin-polarised) to 16 s (512 k-points) on 4 vCPUs (AMD EPYC), summing to 44 s.", "Our DFT code, r²SCAN relaxation (7 atoms, 243 k-points, 5 steps): 20 s on 4 vCPUs (AMD EPYC).", "Our DFT code, r²SCAN single point with band energies, 3 runs (7 atoms, 288 k-points): from 10 s (bands at 11 k-points) to 23 s (bands at 128 k-points) on 4 vCPUs (AMD EPYC), summing to 46 s.", "Our DFT code, r²SCAN single point with band energies (7 atoms, 288 k-points, bands at 388 k-points): 12 s on 16 vCPUs (AMD EPYC).", "Our DFT code, r²SCAN single point with density of states (7 atoms, 147 k-points, 1,176-point k-mesh for the density of states): 16 s on 4 vCPUs (AMD EPYC).", "Our DFT code, r²SCAN+SOC single point with density of states (7 atoms, 147 k-points, 1,176-point k-mesh for the density of states): 18 s on 16 vCPUs (AMD EPYC).", "Our DFT code, r²SCAN+SOC single point with band energies (7 atoms, 147 k-points, bands at 11 k-points): 10 s on 16 vCPUs (AMD EPYC).", "Together these used 20 vCPU-minutes."]}}